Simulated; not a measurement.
{"formula": "CrSnTe3", "space_group": "P2_1/m", "property": "Mössbauer parameters", "of": {"nucleus": "119Sn"}, "method": {"name": "r²SCAN+rVV10", "program": "dft", "known_error": "In our tests its isomer shifts missed 27 measured ones by 0.12 mm/s on average, and its splittings were typically a quarter off, and too large for tin(II)."}, "notes": ["The parameters are for atoms at rest. Velocities are for the γ ray of 23.87 keV. The splitting has the sign of eQVzz, for the excited level's tabulated quadrupole moment Q of −132 mb (Stone, IAEA, INDC(NDS)-0833, 2021).", "The hyperfine field rests on the calculated magnetic order, leaves out its orbital and dipolar parts, and isn't given as a value. At Sb in Pd₂MnSb it was 15% too large (Phys. Rev. C 13, OSTI 7362589).", "The isomer shift is against CaSnO₃ or SnO₂, from the density at the nucleus by a straight line that is fitted to the measured shifts of 27 sites. How well it ranks similar crystals hasn't been tested.", "Spin–orbit coupling is left out, which can move the gradients at and beside Sn and Te. In our tests it moved some heavy elements' by next to nothing, and Bi's in Bi₂Se₃ by over half.", "The gradients are those of the magnetic state, whose order, uneven filling of the orbitals or slight distortion can give a site a gradient or an asymmetry that the structure's symmetry forbids.", "Where the asymmetry is near 1, the signs and Vzz's axis say little.", "The remaining notes are on the crystal's structure and ground state.", "r²SCAN+rVV10 can give a metal moments that are too large, or that the real one lacks, and can choose the wrong order."], "caution": "The crystal's structure or ground state is in some doubt; see the notes after the results.", "structure": {"cell": {"a": 7.201, "b": 4.07, "c": 9.908, "beta": 90.14}, "sites": [["Cr", "2e", 0.0761, 0.25, 0.3258], ["Sn", "2e", 0.4242, 0.25, 0.6982], ["Te", "2e", 0.067, 0.25, 0.8278], ["Te", "2e", 0.3777, 0.25, 0.1554], ["Te", "2e", 0.7842, 0.25, 0.5098]], "relaxed_in": "r²SCAN+rVV10", "starting_structure": "a calculated one from the Alexandria database"}, "values": {"sites": {"Sn": {"isomer_shift_mm_per_s": 2.66, "quadrupole_splitting_mm_per_s": 0.19, "Vzz_1e21_V_per_m2": -2.04, "asymmetry": 0.87, "Vzz_axis": "at 35° to its shortest bond (to Te)", "contact_hyperfine_field_T": null}}}, "ground_state": {"method": "r²SCAN+rVV10", "program": "dft", "energy_above_hull_meV_per_atom": 24, "magnetic_order": "ferromagnetic", "kind_of_order_is_decided_in_this_method": false}, "notes_on_the_results": {"notes": ["At Sn the calculation gives a contact hyperfine field of −19.5 T, counted as positive along the crystal's net spin moment.", "By Löwdin's projections, Sn's valence shell holds 1.66 s and 2.16 p electrons, of which the p orbital along the axis of Vzz holds 0.72 electrons, and the two across it 0.72 each on average. These counts move charge from anions to cations, so they compare only between sites with like neighbours, and to about 0.03 electron. In our tests an imbalance of under 0.2 electron followed the gradient poorly. In a few test crystals an s electron was worth about +3.6 mm/s of shift, and a p electron −0.4.", "The remaining notes are on the crystal's structure and ground state.", "The magnetic order is undecided, since the lowest states are too close to rank with confidence."]}, "run_times": {"this_property": ["r²SCAN+rVV10 single point with electric field gradients, 2 runs (10 atoms, spin-polarised): 83 s (660 k-points) and 3.0 min (1,344 k-points) on 16 vCPUs (AMD EPYC).", "r²SCAN+rVV10 single point (10 atoms, 288 k-points, spin-polarised): 61 s on 16 vCPUs (AMD EPYC).", "Together these used 86 vCPU-minutes."]}}